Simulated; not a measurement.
{"formula": "Mg2SnS4", "space_group": "Pnma", "property": "point defect", "of": {"defect": "Al on Sn's site"}, "method": {"name": "r²SCAN supercell at one k-point, searched from several starting structures in PBEsol, corrected for its size, and set against HSE06's band edges", "program": "VASP 6.6.1, with our DFT code for the band edges and the permittivity, and pydefect 0.10.1 for the correction", "known_error": "Twenty-four acceptors' levels were 0.26 eV from measured ones on average, and mostly too deep, and localised holes were up to 0.8 eV too deep; formation energies were 0.5 eV off for Schottky and Frenkel pairs, nearly all in halides, and a like calculation of neutral oxygen vacancies was 0.8 eV off."}, "notes": ["Charges from +3 to −1 were calculated, in a supercell of 56 atoms whose images lie 9.8 Å apart. There, at one mean-value k-point, away from Γ, VASP relaxed 15 defect structures with PBEsol, and then, with r²SCAN, the best at each charge that the defect held. A relaxation stops, often at its first step in the second functional, once it is predicted to gain under 4 meV more in the first or 8 meV in the second, and that gain is counted. One that runs out of steps may have up to 50 meV left. The size correction (after Kumagai and Oba) uses a static permittivity of 9.5 to 10.8 by axis.", "This Al has no valence electron left to give once the defect's charge is −1, so at +1 the further holes are on the host's atoms. Only the nearest neighbours are listed, so longer bonds may be left out. HSE06 often makes so wide a gap too narrow, by a few tenths of an eV or, in the widest, by over 2 eV, so levels may lie further from one edge or both than is given, and one just inside the true gap may be missed. The edges' error also passes into the formation energies of charged states, and of those with a shallow or localised carrier.", "The remaining notes are on the crystal's structure and ground state.", "The gap in r²SCAN is typically 20 to 30% too narrow, by our tests."], "caution": "Some of these results are doubtful; see the notes after them.", "structure": {"cell": {"a": 13.011, "b": 7.541, "c": 6.242}, "sites": [["Mg", "4a", 0, 0, 0], ["Mg", "4c", 0.2306, 0.25, 0.4987], ["Sn", "4c", 0.41, 0.25, 0.9247], ["S", "4c", 0.0752, 0.25, 0.7511], ["S", "4c", 0.4078, 0.25, 0.3036], ["S", "8d", 0.1683, 0.5041, 0.2428]], "relaxed_in": "r²SCAN", "starting_structure": "a calculated one from the Materials Project"}, "values": {"host_band_gap_eV": 3.24, "stable_charges": [1, 0, -1], "transition_levels": [{"charges": "+1/0", "above_valence_band_eV": null, "below_conduction_band_eV": null}, {"charges": "0/-1", "above_valence_band_eV": 0.76, "below_conduction_band_eV": 2.48, "kind": "hole localised at the defect"}], "formation_energy_with_fermi_level_at_valence_band_top_eV": {"+1": 0.9, "0": 1.03, "-1": 1.79}, "formation_energy_with_fermi_level_in_mid_gap_eV": 0.17, "growth_for_these_energies": {"favours_the_defect": "most", "chemical_potentials_from_elements_at_0_K_eV": {"Al": -3.23, "Sn": -1.48}, "in_equilibrium_with": ["the phases into which the crystal would decompose, in its place", "elemental S", "solid MgS from the Materials Project", "solid SnS₂ from the Materials Project", "solid MgAl₂S₄ from the Materials Project"]}, "unpaired_electrons": {"+1": 0, "0": 1, "-1": 0}, "capture_of_a_carrier": {"charge_before": 0, "captures": "electron", "zero_phonon_line_eV": 2.48, "relaxation_energy_eV": 0.71, "mean_phonon_energy_meV": 32, "huang_rhys_factor": 22.1, "classical_barrier_to_nonradiative_capture_eV": 1.12, "emission_peak_if_radiative_eV": 1.78, "emission_width_at_300_K_eV": 0.48}}, "ground_state": {"method": "r²SCAN", "program": "our DFT code", "energy_above_hull_meV_per_atom": 10, "magnetic_order": "none"}, "notes_on_the_results": {"notes": ["Aligned by the mean electrostatic potential, HSE06's valence-band top lies 0.42 eV below r²SCAN's, and its conduction-band bottom 0.14 eV above r²SCAN's, whose gap is 2.69 eV with the supercell's settings. These values leave out spin–orbit coupling, which hardly changes the ground state's gap. Unless it is said below, a deep level stays put while those edges move, so its depth changes by that edge's shift.", "The level (+1/0) isn't settled, since if the localised hole comes out too deep, it comes out too near the valence band. The crossing (+1/−1) doesn't depend on that, and lies 0.44 eV above the valence-band top. At the level (0/−1) the hole is localised on a single S (one with 1 Al and 3 Mg neighbours). Its energy is taken from the orbital that it empties, in the distorted cell with that orbital filled, since r²SCAN would spread it out, and moves with the valence-band top from r²SCAN to HSE06.", "At a charge of −1, it has 4 S at 2.24 to 2.27 Å, where Sn had 4 S at 2.37 to 2.41 Å. At a charge of +1, it has 4 S at 2.22 to 2.38 Å, where Sn had 4 S at 2.37 to 2.41 Å, and lies 0.4 Å off the site, and one S atom has moved 1.1 Å off its site, and two S have formed a bond of 2.13 Å. At a charge of 0 the defect has the localised hole. 64% of its orbital is on one S, with 17% on another S nearby. The first S's bond to Al, of 2.26 Å, lengthens by 0.04 Å, and its 3 bonds to Mg, of 2.56 to 2.65 Å, lengthen by between 0.07 and 0.51 Å. The S moves 0.30 Å relative to those neighbours.", "These energies put the crystal 10 meV per atom above its competing phases of other formulas, which is within the functional's error, so it is taken as level with them, which narrows the chemical potentials' range or fixes them.", "At a charge of 0 the defect can capture an electron from the conduction-band bottom, which frees 2.48 eV. The atoms then move, by 3.0 amu^½ Å in mass-weighted distance, and give 0.71 eV to phonons, so the emission peaks at 1.78 eV. Of that relaxation, 0.18 eV is the correction for the cell's size, mostly for the ions' polarisation beyond it. The motion and its forces are only those within the cell. By the forces that set off that motion, the phonons' mean energy is 32 meV, and so the Huang–Rhys factor is 22. That makes the band 0.35 eV wide at half its height in the cold, and 0.48 eV at 300 K. The two states' parabolas cross 1.1 eV up, which is the classical barrier to capture without light. Any error in HSE06's gap passes into these energies. Stiff modes rule the phonons' mean energy, so the Huang–Rhys factor is a lower bound. The electron is taken from its band's edge, though by this method it first traps itself in this crystal, by 0.33 eV, which would lower the zero-phonon line by as much. In our tests in GaN, this method's emission peaks were 0.15 to 0.9 eV too low.", "These numbers aren't settled, and are only for information. Counted from the valence-band top, the runs put the level (+1/0) at 0.12 eV.", "With the Fermi level less than 1.46 eV below the conduction-band bottom its energy is below zero, so it would form until it had pushed the Fermi level back."]}, "run_times": {"this_property": ["Our DFT code, r²SCAN single point (28 atoms, 18 k-points): 11 s on 4 vCPUs (AMD EPYC).", "Our DFT code, HSE06 single point (28 atoms, 18 k-points): 98 s on 32 vCPUs (Intel Xeon).", "Our DFT code, r²SCAN single point with band energies (28 atoms, 32 k-points, bands at 4 k-points): 16 s on 4 vCPUs (AMD EPYC).", "Our DFT code, r²SCAN DFPT Γ-point phonons, permittivity and Born charges with their ground state (28 atoms, 24 k-points, further k-points of its own for the field's response): 2.8 min on 16 vCPUs (AMD EPYC).", "pydefect, finite-size charge corrections, 22 runs: 2 to 3 s each on 4 vCPUs, summing to 45 s.", "Its runs, timed or not, include those on the perfect crystal, and any on an element, but not those behind its hull of competing phases."]}}